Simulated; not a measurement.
{"formula": "Au4Sn5Bi", "space_group": "Immm", "property": "orbital make-up of the electronic states", "method": {"name": "r²SCAN, with Löwdin's projections of the states", "program": "our DFT code", "known_error": "In our tests on 61 crystals, our DFT code and VASP agreed within 0.05 eV on a centre and 1 point on a share nine times in ten, but another choice of orbitals often changes a share by 10 to 60% of itself, and typically moves a centre by 0.1 eV, or by 0.3 for an early metal's d and 0.7 for a metal's p."}, "notes": ["Our DFT code projects the states on free atoms' orbitals, made orthogonal by Löwdin's method, and our own script averages over energy, so counts and shares are approximate.", "A shell's centre is the mean energy of the middle 80% of its filled states, over all its element's atoms, and its marks are the means around their 10% and 90% points. Its count includes its share of the bonds, so a formally empty shell has one too.", "Energies are from the Fermi level, and states are counted down to −12 eV, or −17 for Sn 5s, Sn 5p, Bi 6s and Bi 6p. A shell may have gaps between its marks, so its centre is a mean and needn't be a level. Weight in a distant band can pull a mark far out, and the centre too.", "Densities of states are of both spins, and are converged to about 5%, except beside narrow peaks and in dips. Those at the Fermi level are averaged over about 0.1 eV, so beside a steep edge they take in its tail.", "The rest of the states lies in shells that aren't named, such as most elements' outer s, or in no orbital, as between the atoms. Most metals' empty p shells aren't projected on, so their neighbours' counts and shares take in part of that weight.", "These states are calculated without spin–orbit coupling, which would split Au 5d, Bi 6p and Sn 5p."], "caution": "The crystal's structure or ground state is in some doubt; see the notes after the results.", "values": {"filled_shells": {"Au 5d": {"electrons_per_atom": 9.6, "centre_eV": -5.1, "lower_mark_eV": -6.2, "upper_mark_eV": -3.8}, "Sn 5s": {"electrons_per_atom": 1.7, "centre_eV": -6.96, "lower_mark_eV": -9.8, "upper_mark_eV": -1.8}, "Sn 5p": {"electrons_per_atom": 2.5, "centre_eV": -3.27, "lower_mark_eV": -7.3, "upper_mark_eV": -0.6}, "Bi 6s": {"electrons_per_atom": 1.9, "centre_eV": -10.94, "lower_mark_eV": -11.8, "upper_mark_eV": -5.2}, "Bi 6p": {"electrons_per_atom": 3.2, "centre_eV": -2.58, "lower_mark_eV": -6.0, "upper_mark_eV": -0.3}}, "states_at_the_fermi_level_per_eV_per_atom": 0.45, "mean_states_per_eV_per_atom_in_ranges_from_the_fermi_level": {"−1.5 to 0 eV": 0.47, "−0.3 to 0 eV": 0.41, "0 to 0.3 eV": 0.46, "0 to 1.5 eV": 0.41}, "shares_at_the_fermi_level_percent": {"Sn 5p": 49, "Bi 6p": 24, "Sn 5s": 9, "Au 5d": 9, "the rest": 9}, "states_at_the_fermi_level_per_eV_per_atom_of_its_element": {"Au 5d": 0.098, "Sn 5s": 0.084, "Sn 5p": 0.45, "Bi 6s": 0.02, "Bi 6p": 1.08}}, "structure": {"cell": {"a": 4.413, "b": 7.51, "c": 15.747}, "sites": [["Au", "4g", 0, 0.2563, 0], ["Au", "4i", 0, 0, 0.2915], ["Sn", "2c", 0.5, 0.5, 0], ["Sn", "8l", 0, 0.2812, 0.1733], ["Bi", "2b", 0, 0.5, 0.5]], "relaxed_in": "r²SCAN", "starting_structure": "a calculated one from the Alexandria database"}, "ground_state": {"method": "r²SCAN", "program": "our DFT code", "energy_above_hull_meV_per_atom": 97, "magnetic_order": "antiferromagnetic"}, "notes_on_the_results": {"notes": ["Within 1.5 eV of the Fermi level the density of states, per eV and atom and averaged over about 0.1 eV, is highest (0.56) at −0.75 eV. Within 1.5 eV of the Fermi level it is lowest (0.32) at the upper end of that range.", "The remaining notes are on the crystal's structure and ground state.", "The crystal's relaxation began in space group C2/m with 10 atoms in the primitive cell, and ended within 0.03 Å of the higher symmetry of space group Immm.", "DFT often gives a metal weak moments that the real one lacks, so this one's may not be real.", "The moments vanish in a run with spin–orbit coupling, so the magnetic order that is given may exist only without it."]}, "run_times": {"this_property": ["Our DFT code, r²SCAN single point with density of states (20 atoms, 9×9×9 k-mesh, 16×16×16 k-mesh for the density of states, spin-polarised): 32 min on 16 vCPUs (Intel Xeon)."]}}